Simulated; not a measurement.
{"material": "I4/mcm Cr₅B₃(001) on Pnma Ru₄Si₃(001)", "family": "joints between two conductors", "design": {"substrate": "Ru4Si3", "film": "Cr5B3", "fit": 1}, "method": "One abrupt interface between two stoichiometric slabs in vacuum, at 0 K, with the film strained to the substrate. Indices are on the axes of each space group's standard setting. Each crystal was relaxed beforehand in r²SCAN+rVV10 in VASP. The learned potential PET-MAD ranked its faces and endings, and with D3 chose the arrangement, and but for magnetic metals and some other magnets set the film's thinning and inner displacements and each slab's far face, which DFT holds as they are. r²SCAN+rVV10 in our DFT code (PAW, 480 eV, dipole correction) relaxed up to 6 Å on each side of the interface, and the same atoms of each slab alone, for up to three pairs of endings. The values are those of the pair with the highest work of separation less the cost of its two cuts, which is the potential's less what the bare slabs gain in DFT.", "check_against_measurements": {"summary": "The works were compared with published values for 30 pairs. The 6 pairs of solid elements, whose values rest on estimated surface energies, were 0.27 J/m² off (root mean square), but the 24 of a metal on a carbide, nitride or boride, mostly measured as liquid drops and then raised by 28% (the median by which the solid metals' calculated surface energies exceed their liquids' measured surface tensions), were 1.3 J/m² too high on average, and their differences hardly beat predicting none (1.15 against 1.26 J/m²). The work functions of 41 faces, nearly all of elements, were 0.31 eV off, and 0.11 eV too low on average. Works between other compounds, and the distance, are unchecked. About a fifth of the library was added after this comparison: most of its magnets, ordered alloys and semimetals, every crystal of over 24 atoms, and those with Pr, Nd or a noble gas.", "properties": {"work of separation": {"bar": "missed, with an error in a change of 1.18 J/m², against a bar of 0.45 and 1.44 for predicting no change", "least_change_taken_as_resolved": "1.45 J/m²"}, "contact potential": {"bar": "missed, with an error in a change of 0.41 eV, against a bar of 0.30 and 0.82 for predicting no change", "least_change_taken_as_resolved": "0.45 eV"}}}, "warnings": ["Only those faces of Ru₄Si₃ that have small cells were tried, so it may have one of lower energy.", "Nothing tests how far the two crystals would react in time, or whether this interface could be grown. Other faces, endings or oxygen contents can give very different values."], "substrate": {"formula": "Ru4Si3", "space_group": "Pnma", "lattice_lengths_A": [5.172, 4.007, 17.111], "face": "(001)", "cells_in_the_ending": 1, "outer_planes_before_relaxing": "RuSi, Ru at 1.0 Å, Si at 1.5 Å, Ru at 2.3 Å", "on_the_relaxed_bare_face": "each element's outermost atom lies at a depth of 0.0 Å for Si and 0.1 Å for Ru", "bare_work_function_eV": 4.61}, "film": {"formula": "Cr5B3", "space_group": "I4/mcm", "lattice_lengths_A": [5.404, 5.404, 9.836], "face": "(001)", "cells_in_the_ending": 1, "outer_planes_before_relaxing": "Cr₄, Cr₂B₄ at 1.4 Å, Cr₄ at 2.9 Å", "on_the_relaxed_bare_face": "each element's outermost atom lies at a depth of 0.0 Å for Cr and 1.4 Å for B", "note": "The lattice lengths are the unstrained crystal's, and the bare levels the strained film's.", "bare_work_function_eV": 4.51}, "fit": "3 cells of Cr₅B₃(001) on 4 of Ru₄Si₃(001), with [100] along [100], in 82.9 Å² and 256 atoms; the film is strained by −1.1% and −4.3% in the plane and +2.0% along its normal", "values": {"work_of_separation_J_per_m2": 5.23, "shortest_distance_across_A": 2.3, "contact_potential_eV": -0.09}, "standard_errors": {}, "definitions": {"work_of_separation_J_per_m2": "The energy to part the interface into two relaxed slabs, with the film still strained.", "shortest_distance_across_A": "The shortest distance between an atom of the substrate and one of the film.", "contact_potential_eV": "The film's work function less the substrate's, on the bare faces that join."}, "search": ["the learned potential PET-MAD, with D3's dispersion, relaxed 72 placings of 9 pairs of endings, and has a work of separation of 5.59 J/m² for this one", "Ru₄Si₃ ends, before relaxing and in one cell of its face, in RuSi, Ru at 1.0 Å, Si at 1.5 Å, Ru at 2.3 Å", "Cr₅B₃ ends, before relaxing and in one cell of its face, in Cr₄, Cr₂B₄ at 1.4 Å, Cr₄ at 2.9 Å"], "other_endings": ["in the same DFT with Ru₄Si₃ ending in RuSi, RuSi at 1.1 Å, RuSi at 2.4 Å, which ranks 0.22 J/m² behind: contact potential −0.11 eV and work of separation 5.01 J/m², with a bare work function of 4.62 eV for Ru₄Si₃ and Cr–Ru nearest across (its joined cell's furthest atom, of Cr, moved 0.48 Å)", "in the same DFT with Ru₄Si₃ ending in RuSi, RuSi at 1.3 Å, RuSi at 2.4 Å, which ranks 0.44 J/m² behind: contact potential −0.11 eV and work of separation 4.82 J/m², with a bare work function of 4.62 eV for Ru₄Si₃ and Cr–Ru nearest across (its joined cell's furthest atom, of Ru, moved 0.37 Å)"], "bonding": "shortest distance across 2.30 Å (Cr–Si, the film's atom first); contacts within 1.17 times their covalent radii and 0.7 Å of both atoms' shortest: Cr–Si 15.7 per nm² at 2.30–2.79 Å, Cr–Ru 25.3 per nm² at 2.33–3.05 Å", "structure": {"cell_A": [[0.0, 5.172, 0.0], [-16.029, 0.0, 0.0], [0.0, 0.0, 44.8]], "symbols": "Si Ru Ru Si Si Ru Ru Si Ru Ru Si Ru Ru Si Si Ru Ru Si Si Ru Ru Si Ru Ru Si Ru Ru Si Si Ru Ru Si Si Ru Ru Si Ru Ru Si Ru Ru Si Si Ru Ru Si Si Ru Ru Si Ru Ru Si Ru Ru Si Si Ru Ru Si Si Ru Ru Si Ru Ru Si Ru Ru Si Si Ru Ru Si Si Ru Ru Si Ru Ru Si Ru Ru Si Si Ru Ru Si Si Ru Ru Si Ru Ru Si Ru Ru Si Si Ru Ru Si Si Ru Ru Si Ru Ru Si Ru Ru Si B B Cr Cr Cr Cr Cr Cr B B B B Cr Cr Cr Cr B B Cr Cr Cr Cr Cr Cr B B B B Cr Cr Cr Cr B B Cr Cr Cr Cr Cr Cr B B B B Cr Cr Cr Cr B B Cr Cr Cr Cr Cr Cr B B B B Cr Cr Cr Cr B B Cr Cr Cr Cr Cr Cr B B B B Cr Cr Cr Cr B B Cr Cr Cr Cr Cr Cr B B B B Cr Cr Cr Cr B B Cr Cr Cr Cr Cr Cr B B B B Cr Cr Cr Cr B B Cr Cr Cr Cr Cr Cr B B B B Cr Cr Cr Cr B B Cr Cr Cr Cr Cr Cr B B B B Cr Cr Cr Cr", "substrate_atoms": 112, "positions_from_the_learned_potential_A": [[-11.02, 4.39, 6.88], [-11.02, 1.69, 6.9], [-9.02, 3.53, 7.95], [-9.02, 0.82, 7.86], [-11.02, 2.56, 9.11], [-11.02, 5.17, 9.23], [-9.02, 1.77, 10.17], [-9.01, 4.48, 10.47], [-11.02, 3.39, 11.37], [-11.02, 0.8, 11.84], [-9.02, 1.94, 12.63], [-9.02, 4.35, 13.07], [-11.02, 2.54, 14.05], [-11.02, 5.15, 14.1], [-9.02, 3.37, 15.3], [-9.02, 0.9, 15.37], [-11.02, 4.28, 16.38], [-11.02, 1.8, 16.45], [-9.01, 0.02, 17.62], [-9.0, 2.61, 17.67], [-11.0, 0.83, 18.66], [-11.0, 3.17, 19.18], [-9.04, 4.34, 19.85], [-9.07, 1.74, 20.36], [-11.06, 0.57, 21.16], [-11.07, 3.34, 21.89], [-8.99, 5.05, 22.42], [-8.91, 2.44, 22.57], [-7.01, 4.39, 6.88], [-7.01, 1.69, 6.9], [-5.01, 3.53, 7.95], [-5.01, 0.82, 7.86], [-7.01, 2.56, 9.11], [-7.01, 5.17, 9.23], [-5.01, 1.77, 10.17], [-5.01, 4.48, 10.47], [-7.01, 3.39, 11.37], [-7.01, 0.8, 11.84], [-5.01, 1.94, 12.63], [-5.01, 4.35, 13.07], [-7.01, 2.54, 14.05], [-7.01, 5.15, 14.1], [-5.01, 3.37, 15.3], [-5.01, 0.9, 15.37], [-7.01, 4.28, 16.38], [-7.01, 1.8, 16.45], [-5.01, 0.01, 17.64], [-5.03, 2.63, 17.68], [-7.01, 0.8, 18.71], [-7.01, 3.23, 19.08], [-5.0, 4.36, 19.92], [-4.94, 1.76, 20.32], [-7.01, 0.64, 21.17], [-7.02, 3.33, 21.61], [-5.16, 0.02, 22.58], [-5.03, 2.5, 22.46], [-3.0, 4.39, 6.88], [-3.01, 1.69, 6.9], [-1.0, 3.53, 7.95], [-1.0, 0.82, 7.86], [-3.01, 2.56, 9.11], [-3.01, 5.17, 9.23], [-1.0, 1.77, 10.17], [-1.0, 4.48, 10.47], [-3.0, 3.39, 11.37], [-3.01, 0.8, 11.84], [-1.0, 1.94, 12.63], [-1.0, 4.35, 13.07], [-3.01, 2.54, 14.05], [-3.01, 5.15, 14.1], [-1.0, 3.37, 15.3], [-1.0, 0.9, 15.37], [-3.01, 4.28, 16.38], [-3.01, 1.8, 16.45], [-1.01, 0.05, 17.62], [-1.0, 2.63, 17.67], [-3.02, 0.84, 18.66], [-3.03, 3.22, 19.17], [-1.1, 4.44, 19.86], [-1.07, 1.88, 20.32], [-3.0, 0.6, 21.22], [-2.99, 3.44, 21.83], [-0.89, 0.2, 22.52], [-0.82, 2.84, 22.45], [-15.02, 4.39, 6.88], [-15.03, 1.69, 6.9], [-13.02, 3.53, 7.95], [-13.03, 0.82, 7.86], [-15.03, 2.56, 9.11], [-15.03, 5.17, 9.23], [-13.02, 1.77, 10.17], [-13.02, 4.48, 10.47], [-15.03, 3.39, 11.37], [-15.03, 0.8, 11.84], [-13.02, 1.94, 12.63], [-13.02, 4.35, 13.07], [-15.03, 2.54, 14.05], [-15.03, 5.15, 14.1], [-13.02, 3.37, 15.3], [-13.02, 0.9, 15.37], [-15.03, 4.28, 16.38], [-15.03, 1.8, 16.45], [-13.02, 0.04, 17.6], [-13.03, 2.62, 17.67], [-15.03, 0.8, 18.69], [-15.03, 3.29, 18.97], [-12.89, 4.43, 19.84], [-12.98, 1.89, 20.35], [-15.06, 0.93, 21.14], [-14.99, 3.65, 21.35], [-13.12, 0.1, 22.38], [-13.27, 2.61, 22.67], [-10.69, 0.02, 37.92], [-8.02, 2.61, 37.92], [-9.74, 3.52, 37.29], [-12.41, 4.28, 37.29], [-11.64, 1.69, 37.29], [-8.96, 0.93, 37.29], [-8.02, 2.61, 35.72], [-10.69, 0.02, 35.72], [-12.73, 0.62, 35.83], [-8.64, 4.59, 35.83], [-10.06, 2.0, 35.83], [-11.31, 3.21, 35.83], [-11.6, 1.72, 34.32], [-8.93, 0.9, 34.32], [-9.77, 3.49, 34.32], [-12.44, 4.31, 34.32], [-8.02, 2.6, 33.29], [-10.69, 0.02, 33.29], [-12.44, 0.9, 32.26], [-9.77, 1.72, 32.26], [-8.93, 4.31, 32.26], [-11.6, 3.49, 32.26], [-10.69, 0.02, 30.78], [-8.02, 2.6, 30.78], [-10.05, 3.22, 30.78], [-11.32, 1.99, 30.78], [-12.73, 4.58, 30.78], [-8.65, 0.63, 30.78], [-8.93, 4.31, 29.31], [-11.6, 3.49, 29.31], [-12.44, 0.9, 29.31], [-9.77, 1.72, 29.31], [-10.69, 0.02, 28.27], [-8.0, 2.61, 28.27], [-9.77, 3.48, 27.27], [-12.47, 4.29, 27.24], [-11.64, 1.71, 27.25], [-8.91, 0.9, 27.27], [-13.35, 2.6, 25.61], [-10.69, 0.02, 25.87], [-12.74, 0.62, 25.72], [-8.63, 4.58, 25.79], [-10.07, 2.01, 25.81], [-11.33, 3.18, 25.81], [-11.54, 1.69, 24.26], [-8.98, 0.92, 24.43], [-9.83, 3.55, 24.39], [-12.3, 4.27, 24.33], [-5.34, 0.02, 37.92], [-2.67, 2.61, 37.92], [-4.4, 3.52, 37.29], [-7.07, 4.28, 37.29], [-6.29, 1.69, 37.29], [-3.62, 0.93, 37.29], [-2.67, 2.61, 35.72], [-5.35, 0.02, 35.72], [-7.39, 0.62, 35.83], [-3.3, 4.59, 35.83], [-4.72, 2.0, 35.83], [-5.97, 3.21, 35.83], [-6.26, 1.72, 34.32], [-3.59, 0.9, 34.32], [-4.43, 3.49, 34.32], [-7.1, 4.31, 34.32], [-2.67, 2.6, 33.29], [-5.35, 0.02, 33.29], [-7.1, 0.9, 32.26], [-4.43, 1.72, 32.26], [-3.59, 4.31, 32.26], [-6.26, 3.49, 32.26], [-5.34, 0.02, 30.78], [-2.67, 2.6, 30.78], [-4.71, 3.22, 30.78], [-5.98, 1.99, 30.78], [-7.38, 4.58, 30.78], [-3.31, 0.63, 30.78], [-3.59, 4.31, 29.31], [-6.26, 3.49, 29.31], [-7.1, 0.9, 29.31], [-4.43, 1.72, 29.31], [-5.35, 0.02, 28.33], [-2.69, 2.6, 28.27], [-4.46, 3.51, 27.22], [-7.06, 4.31, 27.23], [-6.25, 1.71, 27.21], [-3.63, 0.91, 27.24], [-8.02, 2.61, 25.81], [-5.35, 0.04, 25.54], [-7.38, 0.6, 25.73], [-3.32, 4.63, 25.79], [-4.73, 2.0, 25.7], [-5.98, 3.23, 25.69], [-6.38, 1.75, 24.26], [-3.48, 1.03, 24.19], [-4.3, 3.54, 24.37], [-7.15, 4.25, 24.15], [-0.0, 0.02, 37.92], [-13.36, 2.61, 37.92], [-15.08, 3.52, 37.29], [-1.73, 4.28, 37.29], [-0.95, 1.69, 37.29], [-14.31, 0.93, 37.29], [-13.36, 2.61, 35.72], [-0.0, 0.02, 35.72], [-2.05, 0.62, 35.83], [-13.99, 4.59, 35.83], [-15.4, 2.0, 35.83], [-0.63, 3.21, 35.83], [-0.92, 1.72, 34.32], [-14.27, 0.9, 34.32], [-15.12, 3.49, 34.32], [-1.76, 4.31, 34.32], [-13.36, 2.6, 33.29], [-0.0, 0.02, 33.29], [-1.76, 0.9, 32.26], [-15.12, 1.72, 32.26], [-14.27, 4.31, 32.26], [-0.92, 3.49, 32.26], [-0.0, 0.02, 30.78], [-13.36, 2.6, 30.78], [-15.4, 3.22, 30.78], [-0.64, 1.99, 30.78], [-2.04, 4.58, 30.78], [-13.99, 0.63, 30.78], [-14.27, 4.31, 29.31], [-0.92, 3.49, 29.31], [-1.76, 0.9, 29.31], [-15.12, 1.72, 29.31], [-16.02, 0.01, 28.27], [-13.36, 2.6, 28.33], [-15.08, 3.48, 27.24], [-1.76, 4.3, 27.26], [-0.9, 1.73, 27.27], [-14.26, 0.92, 27.22], [-2.67, 2.6, 25.89], [-16.02, 0.01, 25.84], [-2.05, 0.6, 25.8], [-13.98, 4.58, 25.7], [-15.38, 2.02, 25.74], [-0.61, 3.2, 25.77], [-0.91, 1.61, 24.43], [-14.35, 0.91, 24.27], [-15.17, 3.55, 24.18], [-1.83, 4.16, 24.37]], "relaxed_positions_A": [[-11.02, 4.39, 6.88], [-11.02, 1.69, 6.9], [-9.02, 3.53, 7.95], [-9.02, 0.82, 7.86], [-11.02, 2.56, 9.11], [-11.02, 5.17, 9.23], [-9.02, 1.77, 10.17], [-9.01, 4.48, 10.47], [-11.02, 3.39, 11.37], [-11.02, 0.8, 11.84], [-9.02, 1.94, 12.63], [-9.02, 4.35, 13.07], [-11.02, 2.54, 14.05], [-11.02, 5.15, 14.1], [-9.02, 3.37, 15.3], [-9.02, 0.9, 15.37], [-11.02, 4.28, 16.38], [-11.02, 1.8, 16.45], [-9.02, 0.0, 17.62], [-9.0, 2.62, 17.66], [-11.01, 0.84, 18.67], [-11.0, 3.14, 19.27], [-9.05, 4.33, 19.88], [-9.04, 1.73, 20.41], [-11.04, 0.55, 21.12], [-11.07, 3.31, 21.91], [-9.01, 4.99, 22.47], [-8.9, 2.4, 22.62], [-7.01, 4.39, 6.88], [-7.01, 1.69, 6.9], [-5.01, 3.53, 7.95], [-5.01, 0.82, 7.86], [-7.01, 2.56, 9.11], [-7.01, 5.17, 9.23], [-5.01, 1.77, 10.17], [-5.01, 4.48, 10.47], [-7.01, 3.39, 11.37], [-7.01, 0.8, 11.84], [-5.01, 1.94, 12.63], [-5.01, 4.35, 13.07], [-7.01, 2.54, 14.05], [-7.01, 5.15, 14.1], [-5.01, 3.37, 15.3], [-5.01, 0.9, 15.37], [-7.01, 4.28, 16.38], [-7.01, 1.8, 16.45], [-5.01, 0.01, 17.64], [-5.03, 2.63, 17.68], [-7.02, 0.79, 18.71], [-7.02, 3.22, 19.1], [-5.0, 4.37, 19.93], [-4.97, 1.77, 20.34], [-7.0, 0.65, 21.2], [-7.04, 3.4, 21.6], [-5.13, 0.0, 22.58], [-5.06, 2.5, 22.48], [-3.0, 4.39, 6.88], [-3.01, 1.69, 6.9], [-1.0, 3.53, 7.95], [-1.0, 0.82, 7.86], [-3.01, 2.56, 9.11], [-3.01, 5.17, 9.23], [-1.0, 1.77, 10.17], [-1.0, 4.48, 10.47], [-3.0, 3.39, 11.37], [-3.01, 0.8, 11.84], [-1.0, 1.94, 12.63], [-1.0, 4.35, 13.07], [-3.01, 2.54, 14.05], [-3.01, 5.15, 14.1], [-1.0, 3.37, 15.3], [-1.0, 0.9, 15.37], [-3.01, 4.28, 16.38], [-3.01, 1.8, 16.45], [-1.01, 0.03, 17.63], [-0.99, 2.64, 17.68], [-3.02, 0.84, 18.67], [-3.02, 3.2, 19.24], [-1.07, 4.43, 19.89], [-1.05, 1.87, 20.35], [-3.02, 0.58, 21.21], [-2.99, 3.41, 21.84], [-0.93, 0.19, 22.54], [-0.83, 2.81, 22.49], [-15.02, 4.39, 6.88], [-15.03, 1.69, 6.9], [-13.02, 3.53, 7.95], [-13.03, 0.82, 7.86], [-15.03, 2.56, 9.11], [-15.03, 5.17, 9.23], [-13.02, 1.77, 10.17], [-13.02, 4.48, 10.47], [-15.03, 3.39, 11.37], [-15.03, 0.8, 11.84], [-13.02, 1.94, 12.63], [-13.02, 4.35, 13.07], [-15.03, 2.54, 14.05], [-15.03, 5.15, 14.1], [-13.02, 3.37, 15.3], [-13.02, 0.9, 15.37], [-15.03, 4.28, 16.38], [-15.03, 1.8, 16.45], [-13.02, 0.03, 17.61], [-13.04, 2.62, 17.67], [-15.03, 0.8, 18.7], [-15.02, 3.25, 19.06], [-12.91, 4.43, 19.86], [-13.03, 1.88, 20.38], [-15.06, 0.89, 21.18], [-14.99, 3.66, 21.45], [-13.07, 0.1, 22.39], [-13.25, 2.62, 22.72], [-10.68, 0.02, 37.97], [-8.01, 2.61, 37.97], [-9.73, 3.52, 37.33], [-12.41, 4.28, 37.34], [-11.63, 1.69, 37.34], [-8.96, 0.93, 37.34], [-8.01, 2.6, 35.77], [-10.68, 0.02, 35.77], [-12.73, 0.62, 35.88], [-8.64, 4.59, 35.88], [-10.06, 2.0, 35.88], [-11.31, 3.21, 35.88], [-11.6, 1.72, 34.36], [-8.93, 0.9, 34.36], [-9.77, 3.49, 34.36], [-12.44, 4.31, 34.36], [-8.01, 2.6, 33.34], [-10.68, 0.02, 33.34], [-12.44, 0.9, 32.3], [-9.77, 1.72, 32.3], [-8.92, 4.31, 32.3], [-11.59, 3.48, 32.3], [-10.68, 0.02, 30.83], [-8.01, 2.6, 30.83], [-10.05, 3.22, 30.83], [-11.31, 1.99, 30.83], [-12.72, 4.58, 30.83], [-8.64, 0.63, 30.83], [-8.92, 4.31, 29.36], [-11.6, 3.49, 29.35], [-12.44, 0.9, 29.35], [-9.77, 1.72, 29.35], [-10.7, 0.02, 28.31], [-7.98, 2.61, 28.3], [-9.78, 3.48, 27.31], [-12.48, 4.28, 27.27], [-11.65, 1.72, 27.29], [-8.9, 0.9, 27.31], [-13.34, 2.59, 25.5], [-10.68, 0.01, 25.92], [-12.73, 0.62, 25.75], [-8.61, 4.58, 25.82], [-10.07, 2.01, 25.85], [-11.33, 3.17, 25.83], [-11.5, 1.66, 24.29], [-8.95, 0.97, 24.49], [-9.81, 3.58, 24.42], [-12.27, 4.29, 24.35], [-5.34, 0.02, 37.97], [-2.67, 2.61, 37.97], [-4.39, 3.52, 37.33], [-7.06, 4.28, 37.34], [-6.29, 1.69, 37.34], [-3.61, 0.93, 37.34], [-2.67, 2.6, 35.77], [-5.34, 0.02, 35.77], [-7.38, 0.62, 35.88], [-3.29, 4.59, 35.88], [-4.71, 2.0, 35.88], [-5.97, 3.21, 35.88], [-6.25, 1.72, 34.36], [-3.58, 0.9, 34.36], [-4.42, 3.49, 34.36], [-7.09, 4.31, 34.36], [-2.67, 2.6, 33.34], [-5.34, 0.02, 33.34], [-7.09, 0.9, 32.3], [-4.42, 1.72, 32.3], [-3.58, 4.31, 32.3], [-6.25, 3.48, 32.3], [-5.34, 0.02, 30.83], [-2.67, 2.6, 30.83], [-4.7, 3.22, 30.83], [-5.97, 1.99, 30.83], [-7.38, 4.58, 30.83], [-3.3, 0.63, 30.83], [-3.58, 4.31, 29.36], [-6.25, 3.49, 29.35], [-7.09, 0.9, 29.35], [-4.42, 1.72, 29.35], [-5.34, 0.02, 28.36], [-2.69, 2.6, 28.31], [-4.46, 3.51, 27.26], [-7.05, 4.32, 27.26], [-6.22, 1.71, 27.25], [-3.63, 0.9, 27.27], [-8.01, 2.62, 25.9], [-5.34, 0.04, 25.51], [-7.36, 0.61, 25.76], [-3.32, 4.63, 25.79], [-4.72, 2.0, 25.72], [-5.96, 3.23, 25.71], [-6.37, 1.74, 24.29], [-3.45, 1.07, 24.21], [-4.3, 3.54, 24.39], [-7.16, 4.24, 24.19], [0.01, 0.02, 37.97], [-13.35, 2.61, 37.97], [-15.08, 3.52, 37.33], [-1.72, 4.28, 37.34], [-0.94, 1.69, 37.34], [-14.3, 0.93, 37.34], [-13.35, 2.6, 35.77], [0.0, 0.02, 35.77], [-2.04, 0.62, 35.88], [-13.98, 4.59, 35.88], [-15.4, 2.0, 35.88], [-0.62, 3.21, 35.88], [-0.91, 1.72, 34.36], [-14.27, 0.9, 34.36], [-15.11, 3.49, 34.36], [-1.75, 4.31, 34.36], [-13.35, 2.6, 33.34], [0.0, 0.02, 33.34], [-1.75, 0.9, 32.3], [-15.11, 1.72, 32.3], [-14.27, 4.31, 32.3], [-0.91, 3.48, 32.3], [0.0, 0.02, 30.83], [-13.35, 2.6, 30.83], [-15.39, 3.22, 30.83], [-0.63, 1.99, 30.83], [-2.03, 4.58, 30.83], [-13.98, 0.63, 30.83], [-14.27, 4.31, 29.36], [-0.91, 3.49, 29.35], [-1.75, 0.9, 29.35], [-15.11, 1.72, 29.35], [-16.0, 0.01, 28.3], [-13.36, 2.6, 28.36], [-15.06, 3.47, 27.26], [-1.77, 4.31, 27.31], [-0.88, 1.72, 27.3], [-14.24, 0.91, 27.25], [-2.66, 2.59, 25.95], [-16.03, 0.01, 25.88], [-2.05, 0.59, 25.83], [-13.98, 4.57, 25.7], [-15.36, 2.01, 25.76], [-0.6, 3.2, 25.81], [-0.92, 1.59, 24.47], [-14.32, 0.9, 24.29], [-15.18, 3.54, 24.22], [-1.81, 4.13, 24.42]], "largest_force_eV_per_A": 0.028}, "run_times": ["structure search with the learned potential PET-MAD and D3 (256 atoms): 872 s on 16 vCPUs (AMD EPYC).", "r²SCAN+rVV10 relaxation of a slab in our DFT code, 7 runs (112 to 256 atoms): 310 to 2,349 s each on 16 vCPUs (Intel Xeon).", "r²SCAN+rVV10 single point of a slab in our DFT code, 7 runs (112 to 256 atoms): 87 to 1,627 s each on 16 vCPUs (Intel Xeon)."]}